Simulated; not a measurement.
{"formula": "NH4Al(CO3)(OH)2", "space_group": "Pnma", "property": "lattice thermal conductivity", "of": {"temperature_K": 600}, "method": {"name": "the phonons' Boltzmann equation with three-phonon, four-phonon and isotope scattering, and wave-like tunnelling between branches, on forces from r²SCAN+rVV10", "program": "The DFT code, phono3py 4.13 and FourPhonon 1.3, with our own scripts for the force constants", "known_error": "In our tests near 300 K, some in PBEsol, crystals that were too anharmonic for this method or had imaginary modes came out at 0.3 to 4 times the measured value."}, "notes": ["The crystal is taken as perfectly ordered, and any mixing of its elements on one kind of site, as in a solid solution, would usually lower the conductivity, and greatly if their masses differ widely.", "An element's sites are numbered in the order in which the structure lists them.", "Wavevectors q are in the reciprocal axes of the conventional cell.", "The remaining notes are on the crystal's structure and ground state.", "The gap in r²SCAN+rVV10 is typically 20 to 30% too narrow, by our tests."], "caution": "Some of these results are doubtful; see the notes after them.", "values": {"conductivity_W_per_m_K": null}, "structure": {"cell": {"a": 5.7, "b": 6.488, "c": 11.863}, "sites": [["N", "4c", 0.2324, 0.25, 0.1041], ["H", "4c", 0.0561, 0.25, 0.0833], ["H", "4c", 0.334, 0.25, 0.0323], ["H", "8d", 0.2334, 0.6225, 0.6541], ["H", "8d", 0.2384, 0.5279, 0.8338], ["Al", "4c", 0.484, 0.25, 0.7504], ["C", "4c", 0.2375, 0.25, 0.5387], ["O", "4c", 0.0373, 0.25, 0.5911], ["O", "4c", 0.2424, 0.25, 0.4317], ["O", "4c", 0.4313, 0.25, 0.5945], ["O", "8d", 0.2337, 0.058, 0.7664]], "relaxed_in": "r²SCAN+rVV10", "starting_structure": "a calculated one from the Materials Cloud three-dimensional crystals database, as copied in the data set Massive Atomic Diversity"}, "ground_state": {"method": "r²SCAN+rVV10", "program": "dft", "energy_above_hull_meV_per_atom": 0, "magnetic_order": "none"}, "notes_on_the_results": {"notes": ["The conductivity isn't settled, since the calculation gives its phonons a mean width of 23.2% of their frequencies, counting none as over 100%, which is too wide for the method, whose limit is 8%. That width may be the method's error, since the crystal has stiff bonds, with phonons up to 3584 cm⁻¹, and where such bonds swing, as in a molecular ion, this method can overstate four-phonon scattering. Without four-phonon scattering, whose calculated rates are unsure once they are so high, the mean width would be 3.6%. The fitted force constants give no imaginary phonon.", "Much of the heat would pass by tunnelling between modes, which this method overestimates in a crystal of weakly bound layers, chains or molecules. The solution itself came to 2.42 W/(m K), as a mean over directions. That and the figures below may be far off, and count as no values. In our tests, crystals that were too anharmonic mostly came out at 0.4 to 0.9 times their measured conductivities, but CuI at 4 times. The force constants were fitted to the forces in 36 randomly displaced supercells, with Born charges found by perturbation theory with r²SCAN.", "By direction, the solution came to 3.32 W/(m K) along a, 1.65 along b and 2.29 along c. The lowest isn't settled, since much of it is tunnelling between modes, which this method overestimates across weakly bound layers or chains. The middle principal value, 2.29, may be too high, since 74% of it is tunnelling between modes, which this method overestimates across weakly bound chains or molecules.", "The heat capacity is 3.50 MJ/(m³ K). In displacements as large as classical thermal motion's, the cubic forces are 20% of the harmonic ones. The strongest bonds set that figure, which says little of a loosely held atom. Over all the modes, most of which carry little heat, the phonons' widths are on average 23.2% of their frequencies, and would be 3.6% without four-phonon scattering. Four-phonon collisions make 38% of the scattering of those that carry the heat.", "Half of the heat is carried by phonons below 76 cm⁻¹, and nine tenths below 355, in a spectrum that reaches 3584 and whose widest gap runs from 1763 to 3116. Half is carried by free paths of over 4.5 nm, in modes that hold 1.1% of the heat capacity. Half is carried by phonons that are faster than 3.1 km/s, and half by those that live longer than 1.2 ps. These medians follow whichever modes still carry the heat, so more scattering can raise them.", "By frequency, in steps of 100 cm⁻¹ from zero, the shares of the heat are 55, 29, 4, 4, 2 and 2%, with 4% above 600. By branch, counted from the lowest at each wavevector, the first 6 carry 24, 16, 8, 5, 12 and 7%, and the other 162 together 28%.", "These are the 8 modes with the largest shares of the heat on this mesh of 75 wavevectors, each with its number of equivalent wavevectors, its frequency, speed and lifetime, and their joint share: branch 5 at q = (1/5, 0, 0), ×2, 100 cm⁻¹, 7.4 km/s, 1.8 ps, 5.2%; branch 1 at q = (1/5, 0, 0), ×2, 27 cm⁻¹, 2.6 km/s, 11 ps, 4.0%; branch 1 at q = (1/5, 1/5, 1/3), ×8, 48 cm⁻¹, 3.1 km/s, 2.5 ps, 3.5%; branch 1 at q = (0, 1/5, 1/3), ×4, 32 cm⁻¹, 2.4 km/s, 7.6 ps, 3.2%; branch 7 at q = (1/5, 1/5, 1/3), ×8, 112 cm⁻¹, 4.7 km/s, 0.94 ps, 3.0%; branch 1 at q = (1/5, 1/5, 0), ×4, 49 cm⁻¹, 4.1 km/s, 1.9 ps, 2.7%; branch 2 at q = (0, 0, 1/3), ×2, 30 cm⁻¹, 3.0 km/s, 7.2 ps, 2.7%; branch 2 at q = (1/5, 0, 0), ×2, 46 cm⁻¹, 4.5 km/s, 2.4 ps, 2.6%. The modes nearest Γ also stand for the longer waves that the mesh misses, so their shares, and those of the lowest frequencies, depend on the mesh. The four-phonon rates are sampled at random, so the lifetime and share of a mode that is scattered mostly that way can be far off.", "It would be 47% higher without four-phonon scattering, 1% higher with one isotope of each element, and the same by relaxation times, which treat every collision as resisting the flow. Tunnelling between modes gives 58% of it, or 1.4 W/(m K), which is left out of the shares of the heat above. Our own correction for the longest sound waves, which phono3py's mesh samples poorly, gives 8% of the conductivity. In grains of 100 nm, whose walls scatter every phonon, it is 2.34 W/(m K), or 97% as much. That includes 1.4 W/(m K) of tunnelling, which was calculated again with the walls' scattering added to the modes' widths. Of the heat in those grains, tunnelling aside, half is carried below 85 cm⁻¹ and nine tenths below 368, and the lowest three branches carry 46%. Tunnelling isn't calculated again for the mean values without four-phonon scattering and with one isotope of each element, but is held at 1.4 W/(m K).", "By the fitted force constants, the lowest optical mode at Γ is 38 cm⁻¹, moving the atoms mostly along b, with 58% of its kinetic energy on O (28% on O4 and 14% on O3) and 26% on Al; and the lowest mode of the waves that double the cell, at q = (0, 0, 1/2), is 25 cm⁻¹, moving the atoms mostly along b, with 58% of its kinetic energy on O (25% on O4 and 12% on O3) and 22% on Al. Under 40 cm⁻¹ the fit can be off by tens of cm⁻¹, and can hide a weak instability. A mode can be low because its atoms are heavy, so these shares needn't show which atom is held most loosely.", "At 600 K its phonons are strongly damped. Heat then also shifts their frequencies, which is left out, and can change the value by a third or more. The widths and the four-phonon share may be too high, and the conductivity too low, since the crystal has stiff bonds, with phonons up to 3584 cm⁻¹, and where such bonds swing, as in a molecular ion, this method can overstate four-phonon scattering. Hydrogen's zero-point motion is large, and its effect on the force constants is left out. In our test, r²SCAN gave LiH 1.5 times its measured conductivity, and NaH 3 times a pressed pellet's.", "A separate calculation of its harmonic spectrum, by frozen waves, found no imaginary mode at its own wavevectors."]}, "run_times": {"this_property": ["Drawing of randomly displaced supercells: 6 s on 4 vCPUs (AMD EPYC).", "r²SCAN+rVV10 single point, 40 runs: from 5 s (168 atoms, 2 k-points) to 42 s (280 atoms, 6 k-points) on 16 vCPUs, summing to 11 min.", "r²SCAN DFPT permittivity and Born charges with their ground state (56 atoms, 24 k-points, further k-points of its own for the field's response): 18 s on 16 vCPUs (AMD EPYC).", "phono3py and FourPhonon, phonon Boltzmann transport with three-phonon scattering and randomly sampled four-phonon processes, after a fit of force constants to given forces (56 atoms, 75 three-phonon q-points): 12 min on 16 vCPUs (AMD EPYC).", "Together these used 6.1 vCPU-hours."]}}